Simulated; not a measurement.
{"material": "amorphous TeO₂", "defect": "Al in place of Te", "method": "These results are calculated by density functional theory, in the hybrid HSE06 unless a key names another functional. The film is modelled by 6 periodic cells, with no surface, which were chosen from 8 for a low energy and a wide gap. First the learned potential PET-MAD-S 1.6 quenched them from the melt at about 50 K/ps, with springs to keep hot anions from pairing. r²SCAN then aged each by keeping whichever of over 100 local disturbances lowered it, and r²SCAN+rVV10 relaxed it to zero stress. Plain r²SCAN then relaxed its atoms once more. Each site is a random Te atom of a cell. The film only relaxes about the defect, and isn't melted or annealed with it, so an impurity that was there during growth may be bonded otherwise. Our plane-wave PAW DFT code relaxed each charge at fixed volume and spin, first in r²SCAN (500 eV) from distorted starts and from the neighbouring charges' structures, and then in HSE06 (450 eV) from the best of those, at Γ. Spin–orbit coupling and zero-point motion are left out. Charged cells have Kumagai and Oba's correction, and vertical levels that of Gake et al., both in our own code, with the film's dielectric constants from perturbation theory in r²SCAN, at Γ in one to three of its cells.", "known_error": "In our tests, mostly on vacancies, H and main-group guests in oxides and nitrides, a site's thermodynamic level in HSE06 moved by 0.05 eV in VASP at the same structures (root mean square), by 0.2 in a cell four times as large, and by 0.2 with 60% more starts, which moved a mean of six sites by 0.1. Most hardly moved, and a few by 1 eV or more. Those starts moved HSE06's vertical levels by 0.4 eV, and formation energies in both HSE06 and r²SCAN by 0.2, apart from two sites in Si₃N₄. Where we compared them, HSE06's gaps of such cells lay from about 1.5 eV under measured ones (SiO₂ and AlN) to about 1 over (Nb₂O₅), so whether a level near an edge is in a real film's gap isn't settled.", "check_against_measurements": "In HSE06, eleven vertical levels in amorphous oxides were 0.9 eV from measured absorption, photoemission and detrapping energies (root mean square), which misses our bar of 0.6, though an absorption also has the attraction that these leave out. The error in a change was 1.2 eV, against 2.1 for predicting none. HSE06's thermodynamic levels in two silicate glasses failed against redox potentials in melts: under 80% of pairs were in order, and changes were worse than predicting none. A melt compensates each charge and these cells don't, and the errors follow the defect's charge, by about 1 eV for each unit.", "definitions": "A level is the Fermi level at which two relaxed charges are equal in energy, whatever barrier lies between them. A vertical level keeps the atoms of its first charge, and has no attraction between electron and hole. Each method's edges are its own highest filled and lowest empty levels of the same cell with nothing added. They can be tail states, and they and the film's own traps can lie on the miscoordinated atoms that a fast quench leaves. U is the level at which a charge gains an electron less that at which it loses one. It is given only at sites where every carrier is on or beside the defect, and the spin on the Al changes in both steps with no bond between anions made or broken, so its mean needn't be the difference of the mean levels. A carrier counts as spread if under about half of it lies in a sphere of 15 atoms' volume. So small a cell can't hold a shallow, hydrogen-like state. A state with no unpaired electron is spin-restricted. Each method has its own state of each charge, which is the lowest that it found, except that one with a spread carrier has to be 0.7 eV lower to count, and one with a carrier trapped elsewhere 0.5 eV. Charges that weren't tried can be lower, as the film itself can trap further carriers. A bond is any contact within 0.45 Å of the covalent radii's sum that no third atom bridges at over 80°. Formation energies have the Fermi level at the method's own valence edge, and exchange atoms with fcc Al and trigonal Te. They leave out what the glass itself gained, where undoing the defect shows a gain. If the Al held all the change, its formal valence would be the charge plus 4. An atom's spin or share is that in its Voronoi cell.", "charges_tried": ["0", "−1"], "site": "2 of 6", "place_angstrom": [3.21, 0.54, 3.6], "bonds_of_the_Te_that_was_there_in_r2scan": "O at 1.90, O at 1.91, O at 2.02, O at 2.08 Å", "the_host_cells_atoms_by_number_of_bonds_in_r2scan": {"O": {"1": 3, "2": 61, "3": 4}, "Te": {"3": 4, "4": 23, "5": 7}}, "structure_before_relaxing_made_from_the_r2scan_host": {"lattice_angstrom": [[11.875, -0.274, -0.096], [-0.276, 11.321, -0.369], [-0.094, -0.368, 12.148]], "positions_angstrom": {"O1": [9.17, 8.44, 3.34], "O2": [10.8, 4.76, 4.4], "O3": [7.98, 9.29, 10.76], "O4": [1.72, 1.35, 4.71], "O5": [10.44, 8.82, 9.7], "O6": [8.08, 7.05, 5.63], "O7": [1.74, 7.91, 6.35], "O8": [5.51, 1.97, 8.51], "O9": [10.52, 5.66, -0.03], "O10": [5.07, 6.72, 0.19], "O11": [6.28, 2.93, 11.0], "O12": [9.37, 10.06, 1.0], "O13": [4.17, 10.46, 2.33], "O14": [7.7, 7.61, 0.22], "O15": [1.58, 10.62, 2.7], "O16": [9.9, 0.14, 11.17], "O17": [0.99, 3.22, 6.39], "O18": [2.23, 3.52, 2.5], "O19": [8.88, -0.44, 8.78], "O20": [7.36, 4.9, 0.74], "O21": [0.76, 5.77, 2.8], "O22": [0.25, 9.66, 0.37], "O23": [8.53, 2.53, 0.25], "O24": [11.3, 3.49, 1.81], "O25": [9.16, 2.51, 4.29], "O26": [6.37, 0.88, 1.3], "O27": [0.35, 1.1, 0.58], "O28": [8.55, 2.21, 9.59], "O29": [0.3, 5.45, 7.47], "O30": [3.61, 11.14, 4.86], "O31": [8.28, 4.85, 3.25], "O32": [1.96, 0.86, 10.49], "O33": [6.3, 7.31, 8.41], "O34": [2.4, 10.84, -0.3], "O35": [9.06, -0.07, 3.71], "O36": [6.24, 4.85, 7.01], "O37": [5.52, 9.55, 0.29], "O38": [9.56, 2.47, 6.93], "O39": [11.2, 7.95, 7.11], "O40": [9.17, 9.71, 5.78], "O41": [3.91, 3.78, 5.82], "O42": [6.52, 9.47, 6.56], "O43": [0.54, 4.77, 10.27], "O44": [11.07, 10.39, 7.67], "O45": [6.29, 0.84, 3.87], "O46": [3.74, 2.68, 10.6], "O47": [1.04, 10.4, 5.82], "O48": [3.45, 1.93, 0.84], "O49": [1.85, 7.15, 0.04], "O50": [6.03, 10.06, 9.38], "O51": [10.93, 2.6, 11.46], "O52": [3.94, 6.44, 6.24], "O53": [4.9, 3.08, 2.72], "O54": [6.54, 3.3, 4.79], "O55": [8.67, 6.76, 9.83], "O56": [5.05, 7.75, 4.2], "O57": [4.21, 10.77, 7.48], "O58": [4.13, 5.55, 2.65], "O59": [2.5, 7.72, 3.89], "O60": [6.91, 4.81, 9.49], "O61": [3.84, 7.98, 10.49], "O62": [1.45, 7.14, 9.38], "O63": [10.05, 4.32, 8.85], "O64": [6.67, 6.88, 2.59], "O65": [2.94, 1.52, 7.27], "O66": [0.37, 8.28, 2.51], "O67": [1.61, 5.4, 5.06], "O68": [11.09, 0.78, 5.24], "Te69": [2.08, 4.7, 6.76], "Te70": [0.09, 4.82, 0.13], "Te71": [6.03, 10.66, 1.96], "Te72": [0.67, 7.16, 4.13], "Te73": [8.23, 6.32, 1.64], "Te74": [4.78, 7.26, 2.29], "Te75": [3.58, 8.12, 5.48], "Te76": [1.05, 1.15, 6.46], "Te77": [11.56, 5.77, 9.03], "Te78": [0.85, 9.36, 7.4], "Te79": [3.68, 0.81, 11.28], "Te80": [3.72, 3.85, 1.44], "Te81": [10.1, 9.98, 2.67], "Te82": [9.26, 0.92, 5.47], "Te83": [10.19, 2.45, 8.7], "Te84": [7.76, 8.7, 4.92], "Te85": [10.34, 1.6, 0.57], "Te86": [5.13, 3.48, 9.51], "Te87": [4.66, 0.97, 6.77], "Te88": [5.34, 4.9, 5.34], "Te89": [9.64, 9.16, 7.8], "Te90": [7.59, 5.99, 8.17], "Te91": [9.02, 4.38, 4.88], "Te92": [9.47, 8.36, -1.06], "Te93": [6.72, 2.46, 2.99], "Te94": [8.04, -0.22, 10.44], "Te95": [0.83, -0.55, 11.47], "Te96": [0.47, 3.98, 3.51], "Te97": [8.08, 3.63, 11.23], "Te98": [1.73, 9.13, 1.4], "Te99": [5.32, 9.12, 7.94], "Te100": [5.81, 7.73, 11.31], "Te101": [2.72, 6.45, 10.64], "Al102": [3.21, 0.54, 3.6]}}, "gap_in_hse06_ev": 3.9, "gap_in_r2scan_ev": 3.06, "levels": [{"charges": "0/−1", "above_valence_edge_in_hse06_ev": 0.7, "below_conduction_edge_in_hse06_ev": 3.19, "above_valence_edge_in_r2scan_ev": 0.35, "notes_on_hse06": ["Here a carrier lies mainly on the film's atoms beyond the defect's first neighbours at charge 0, in a trap that the film has anyway or that the defect made."]}], "states_in_hse06": [{"charge": "0", "unpaired_electrons": 1, "carriers": "some trapped elsewhere in the film", "lowest_of_the_charges_tried_at_fermi_levels": "below 0.70 eV", "formation_energy_in_r2scan_ev": -3.66, "bonds_of_the_added_Al": "O at 1.74, O at 1.76, O at 1.77, O at 1.80 Å", "atoms_with_most_spin": [{"atom": "Te76", "spin": 0.31, "from_the_added_atom_angstrom": 3.2, "bonds": "O at 1.84, O at 1.93, O at 1.98, O at 2.02, O at 2.06 Å"}, {"atom": "O47", "spin": 0.21, "from_the_added_atom_angstrom": 3.0, "bonds": "Te at 1.94, Te at 2.02 Å"}, {"atom": "O17", "spin": 0.15, "from_the_added_atom_angstrom": 4.5, "bonds": "Te at 1.93, Te at 1.98 Å"}, {"atom": "O68", "spin": 0.13, "from_the_added_atom_angstrom": 4.1, "bonds": "Te at 1.89, Te at 2.06 Å"}], "other_minima": [{"uncorrected_energy_over_this_in_hse06_ev": 0.12, "unpaired_electrons": 1}, {"uncorrected_energy_over_this_in_hse06_ev": 0.21, "unpaired_electrons": 1}], "unpaired_electrons_tried_in_either_method": [1], "starts": {"HSE06": 3, "r²SCAN": 9}, "largest_force_ev_per_angstrom": 0.038, "relaxed_positions_of_atoms_that_moved_over_0.15_angstrom": {"O4": [2.05, 1.36, 4.54], "O7": [1.65, 8.09, 6.27], "O13": [4.01, 10.97, 2.29], "O15": [1.47, 10.52, 2.69], "O26": [6.51, 0.89, 1.51], "O30": [3.68, 10.93, 4.94], "O35": [9.21, 0.0, 3.73], "O37": [5.48, 9.57, 0.47], "O45": [6.4, 0.86, 4.03], "O47": [0.98, 10.55, 5.79], "O52": [3.74, 6.4, 6.35], "O53": [4.84, 2.86, 2.78], "O57": [4.14, 10.68, 7.59], "O58": [4.28, 5.42, 2.68], "O68": [11.27, 0.92, 5.15], "Te69": [2.23, 4.72, 6.74], "Te71": [5.84, 10.72, 2.18], "Te76": [1.22, 1.25, 6.18], "Te80": [3.79, 3.7, 1.43], "Te82": [9.4, 0.97, 5.46], "Te87": [4.64, 0.73, 6.71], "Te100": [5.74, 7.81, 11.43], "Al102": [3.04, 0.03, 3.86]}}, {"charge": "−1", "unpaired_electrons": 0, "lowest_of_the_charges_tried_at_fermi_levels": "above 0.70 eV", "formation_energy_in_r2scan_ev": -3.31, "correction_included_in_hse06_ev": 0.22, "bonds_of_the_added_Al": "O at 1.75, O at 1.76, O at 1.77, O at 1.79 Å", "unpaired_electrons_tried_in_either_method": [0], "starts": {"HSE06": 1, "r²SCAN": 7}, "largest_force_ev_per_angstrom": 0.03, "relaxed_positions_of_atoms_that_moved_over_0.15_angstrom": {"O4": [1.97, 1.31, 4.64], "O13": [3.92, 11.04, 2.29], "O15": [1.41, 10.53, 2.7], "O17": [1.2, 3.24, 6.3], "O26": [6.45, 0.9, 1.5], "O30": [3.73, 10.95, 4.92], "O37": [5.46, 9.53, 0.54], "O45": [6.34, 0.95, 4.03], "O49": [1.91, 6.98, 0.07], "O53": [4.81, 2.91, 2.76], "O68": [11.15, 0.91, 5.09], "Te69": [2.22, 4.75, 6.72], "Te71": [5.76, 10.79, 2.23], "Te76": [1.21, 1.23, 6.34], "Te87": [4.7, 0.73, 6.7], "Te100": [5.75, 7.84, 11.43], "Al102": [2.97, 0.03, 3.92]}}]}